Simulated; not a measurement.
{"formula": "VSF3", "space_group": "P2_1/c", "property": "magnetic ordering temperature, exchange couplings and magnons", "method": {"name": "r²SCAN+U (U = 1 eV on V) fit to collinear orders' energies, with a classical Monte Carlo", "program": "The DFT code and UppASD 6.0.2", "known_error": "On oxides and fluorides with a U it was mostly too low, and came within a quarter of the measured ordering temperature for 7 of 9 in our first test but only 1 of 11 in a second, where it gave 0.1 to 2 times the measured one, and it was far too high for a ferromagnetic iodide."}, "notes": ["The couplings are from the energies of collinear orders, with the relaxed crystal held. 20 runs were made, in cells of up to 40 atoms. The k-meshes have 16 to 36 points.", "The magnons are from linear spin-wave theory without anisotropy.", "The Curie–Weiss temperature is much rougher than an ordering temperature, and can have the wrong sign where couplings compete.", "A coupling's neighbours are the number of such pairs that an atom of its first site has, on average.", "With the same couplings, quantum spins S would have mean-field and Curie–Weiss temperatures (S + 1)/S times as large as these classical ones.", "With a U the couplings and magnons may still be too strong. Classical spins order too low, which can hide that in the temperature.", "The remaining notes are on the crystal's structure and ground state.", "In our tests on five chlorides and bromides, the gap in r²SCAN with a U was up to 1.5 eV too narrow. We have tested no fluoride, whose gap may be several eV too narrow.", "r²SCAN+U can choose the wrong magnetic order, or give one to a crystal that really has none."], "caution": "Some of these results are doubtful; see the notes after them.", "structure": {"cell": {"a": 6.024, "b": 5.173, "c": 9.86, "beta": 105.87}, "sites": [["V", "4e", 0.1365, 0.1208, 0.393], ["S", "4e", 0.4147, 0.077, 0.0576], ["F", "4e", 0.0645, 0.1033, 0.7629], ["F", "4e", 0.1306, 0.6713, 0.0269], ["F", "4e", 0.3846, -0.0065, 0.3477]], "relaxed_in": "r²SCAN+U (U = 1 eV on V)", "starting_structure": "a calculated one from the Open Quantum Materials Database"}, "values": {"neel_temperature_K": 22, "mean_field_temperature_K": 63, "curie_weiss_temperature_K": -55, "model_keeps_the_order": true, "magnon_bandwidth_meV": 15, "fastest_magnon_speed_km_per_s": 6.7, "slowest_magnon_speed_km_per_s": 2.6, "mean_spins_with_what_they_induce_μB": {"V": 2.0}, "chief_couplings": [{"pair": "V–V", "distance_Å": 3.26, "neighbours": 1, "spins": "opposed", "J_meV": -3.8}, {"pair": "V–V", "distance_Å": 3.85, "neighbours": 2, "spins": "opposed", "J_meV": -0.49}, {"pair": "V–V", "distance_Å": 4.49, "neighbours": 1, "spins": "opposed", "J_meV": 0.6}, {"pair": "V–V", "distance_Å": 5.17, "neighbours": 2, "spins": "parallel", "J_meV": 0.23}, {"pair": "V–V", "distance_Å": 5.83, "neighbours": 1, "spins": "opposed", "J_meV": -11.0}, {"pair": "V–V", "distance_Å": 6.02, "neighbours": 2, "spins": "parallel", "J_meV": 0.26}]}, "ground_state": {"method": "r²SCAN+U", "program": "dft", "energy_above_hull_meV_per_atom": 275, "magnetic_order": "antiferromagnetic"}, "notes_on_the_results": {"notes": ["They are fitted to E = −Σ J e·e over pairs of unit vectors, so a positive J favours parallel spins. There are 11 couplings, out to 6.8 Å, which take in those of longer bonds. Of the couplings, 5 are too small to tell from none, and taken as none. The fit misses the energies by 0.21 meV per spin, where those energies span 16 meV per spin. With only 7 of the couplings it misses by 0.28, so the others may be standing in for something else, and the results are rough.", "All of one atom's couplings add up to: V +16.2 meV. In such a sum each counts as positive where it favours this order. In the model, parallel spins lie 15 meV per spin above this order, with the structure held.", "In the model this order is stable against every small turn, so no spiral, canting or other order lies lower.", "The remaining notes are on the crystal's structure and ground state.", "The crystal's relaxation moved far from the starting structure."]}, "run_times": {"this_property": ["r²SCAN+U single point, 3 runs (20 atoms, 36 k-points, spin-polarised): 29 to 39 s each on 4 vCPUs (AMD EPYC), summing to 1.8 min.", "r²SCAN+U single point, 17 runs (spin-polarised): from 12 s (40 atoms, 18 k-points) to 22 s (40 atoms, 20 k-points) on 16 vCPUs (AMD EPYC), summing to 4.7 min.", "UppASD, classical Heisenberg Monte Carlo temperature scan with the model's ground state and spin waves (4 spins and 18 couplings per cell, supercells of some thousands of spins): 37 s on 16 vCPUs (AMD EPYC).", "Together these used 92 vCPU-minutes."]}}